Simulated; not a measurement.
{"formula": "HfZrO4", "space_group": "P2_1/c", "property": "quasiparticle band gap", "method": {"name": "G₀W₀ from r²SCAN, without phonons or spin–orbit coupling, but for the values that name the coupling", "program": "dft", "known_error": "In our tests on 47 oxides of early transition metals, G₀W₀ from r²SCAN was nearly always too wide: by 0.3 eV on average against ten band gaps, and by 1.2 against 37 edges of absorption. With Ti, V or Cr that is probably partly because our basis is incomplete."}, "notes": ["For the gap with spin–orbit coupling, each band edge is moved as the coupling moves it in r²SCAN.", "Excitons absorb light below this gap: by some tens of meV in a covalent semiconductor, by up to several tenths of an eV in an oxide, and by 1 to 4 eV where molecular ions or separate groups, such as NO₂⁻ or VO₄³⁻, hold them.", "The DFT code gives the quasiparticle levels, and our own scripts extrapolate them in plane waves and k-points and interpolate them onto a denser mesh of k-points."], "caution": "The crystal's structure or ground state is in some doubt; see the notes after the results.", "structure": {"cell": {"a": 5.834, "b": 4.853, "c": 5.833, "beta": 112.55}, "sites": [["Hf", "2a", 0, 0, 0], ["Zr", "2d", 0.5, 0, 0.5], ["O", "4e", 0.151, 0.1963, 0.3452], ["O", "4e", 0.3456, 0.6929, 0.6507]], "relaxed_in": "r²SCAN", "starting_structure": "a calculated one from the Materials Project"}, "values": {"band_gap_eV": 5.9, "gap_type": "direct", "valence_top_at": "Γ", "conduction_bottom_at": "Γ", "least_direct_gap_eV": 5.9, "numerical_error_eV": 0.09, "quasiparticle_weight_at_valence_top": 0.77, "quasiparticle_weight_at_conduction_bottom": 0.82, "gap_between_the_same_states_in_r²SCAN_eV": 4.28, "gap_between_the_same_states_with_bare_exchange_eV": 14.8, "band_gap_with_spin_orbit_eV": 5.88, "least_direct_gap_with_spin_orbit_eV": 5.88}, "ground_state": {"method": "r²SCAN", "program": "dft", "energy_above_hull_meV_per_atom": 52, "band_gap_eV": 4.28, "band_gap_with_spin_orbit_eV": 4.26, "magnetic_order": "none"}, "notes_on_the_results": {"notes": ["On 48 k-points, with the screening and the empty bands cut off at 100 eV, G₀W₀'s gap is an unconverged 5.50 eV. Extrapolating the mesh, from 20 and 48 points, changes that by +0.02 eV. Extrapolating the basis, by runs with harder PAW files and cutoffs of up to 260 eV on a coarser mesh, and by a remainder that is fitted to higher cutoffs in small cells, changes it by +0.38 eV. The numerical error is about ±0.09 eV, mostly from the basis.", "Spin–orbit coupling changes r²SCAN's gap by under 0.02 eV.", "The remaining notes are on the crystal's structure and ground state.", "Another structure of this formula, one from the Materials Project in space group I4_1md, lies 14 meV per atom below the crystal."]}, "run_times": {"this_property": ["G₀W₀@r²SCAN quasiparticle energies with their ground state, 4 runs (12 atoms): from 7 s (4 k-points, 408 bands, 100 eV screening cutoff) to 20 s (4 k-points, 796 bands, 165 eV screening cutoff) on 4 vCPUs (AMD EPYC), summing to 56 s.", "G₀W₀@r²SCAN quasiparticle energies with their ground state, 2 runs (12 atoms): 26 s (4 k-points, 1,514 bands, 260 eV screening cutoff) and 41 s (48 k-points, 408 bands, 100 eV screening cutoff) on 16 vCPUs.", "r²SCAN single point with band energies (12 atoms, 64 k-points, bands at 21 k-points): 6 s on 4 vCPUs (AMD EPYC).", "r²SCAN+SOC single point with band energies (12 atoms, 64 k-points, with a search for the band edges over many further k-points): 18 s on 16 vCPUs (Intel Xeon).", "Together these used 27 vCPU-minutes."]}}